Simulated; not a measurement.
{"formula": "Mn2NiGa", "space_group": "I-4m2", "property": "optical response and colour of a metal", "method": {"name": "r²SCAN", "program": "dft", "known_error": "In our tests on 21 metals, its reflectance near 633 nm missed the measured one by 4 percentage points in the median, but by 19 to 28 in copper, TiN and AuAl₂, and in an earlier test by 38 in VN."}, "notes": ["The spectrum is that of independent particles, without local fields or spin–orbit coupling. The free electrons' damping isn't calculated, but taken as 0.1 eV. The transitions between bands are smeared by 0.1 eV, and their lifetimes, which would smooth peaks and dips, are left out.", "A reflectance is a flat surface's at normal incidence, and the colour is that of its mirror reflection in daylight. They and ε are means over polarisations. The film is free-standing and has that mean ε, and the sunlight is AM1.5G. The sphere is far smaller than the wavelength, and a value for a range is a mean over photon energy. The dip is the lowest clear local minimum from 390 to 750 nm, and its place is only rough.", "These are the figures of the magnetic order that is given, and can change much with that order. The plasma energy and colour can be far off if the moments are false.", "The lowest plasmon is taken as the first energy at which ε₁ rises through zero with an ε₂ under 2, or under 5 if that zero is sharp. The strongest peak of energy loss can lie far higher. Over 8 eV ε₁ often grazes zero, so the plasmon can be many eV wide, and another zero could have counted. Its energy hasn't been tested against measurement.", "The remaining notes are on the crystal's structure and ground state.", "r²SCAN can give a metal moments that are too large, or that the real one lacks, and can choose the wrong order.", "r²SCAN's large moments on Mn made several metals' volumes over 5% too large in our tests."], "structure": {"cell": {"a": 3.852, "c": 6.908}, "sites": [["Mn", "2a", 0, 0, 0], ["Mn", "2c", 0, 0.5, 0.25], ["Ni", "2b", 0, 0, 0.5], ["Ga", "2d", 0, 0.5, 0.75]], "relaxed_in": "r²SCAN", "starting_structure": "a calculated one from the Alexandria database"}, "values": {"unscreened_plasma_energy_of_free_electrons_eV": 3.09, "polarisation_of_plasmon_and_onset": "none, as they are those of the mean ε", "lowest_plasmon_eV": 16.38, "interband_onset_eV": null, "reflectance_percent": {"450 nm": 53, "550 nm": 50, "633 nm": 53, "650 nm": 53}, "permittivity_at_633_nm": {"ε1": 5.0, "ε2": 23}, "dip_in_reflectance": {"wavelength_nm": 550, "reflectance_percent": 50}, "interband_ε2": {"0.5 eV": 38, "0.75 eV": 27, "1 eV": 28, "1.25 eV": 26, "1.5 eV": 27, "2 eV": 22, "3 eV": 19, "5 eV": 8.3}, "colour_CIELAB": {"L*": 76, "a*": 3, "b*": -2, "C*": 3}, "sunlight_absorbed_by_an_opaque_piece_percent": 46, "daylight_through_a_10_nm_film_percent": 22, "width_of_hyperbolic_range_eV": 0.0, "absorption_of_a_small_sphere_in_water_um2_per_um3": {"400 to 700 nm": 11, "700 to 1350 nm": 4.3}, "mean_interband_ε2_from_800_to_2500_nm": 28}, "ground_state": {"method": "r²SCAN", "program": "dft", "energy_above_hull_meV_per_atom": 26, "magnetic_order": "ferrimagnetic"}, "notes_on_the_results": {"notes": ["The free electrons' plasma energy is 3.09 eV (3.0 across c and 3.2 along c). The mean ε₁ first rises through zero at 0.63 eV, but with an ε₂ of 34 that is too damped to count as a plasmon. The lowest zero that is sharp, or has little loss, is the plasmon at 16.38 eV.", "The mean ε₂ of the transitions between bands is already over 1 at 0.3 eV, the lowest energy that is looked at, so no onset is given. A clear window, in which it stays under 1 just above the plasmon, is looked for only where the plasmon lies under 5 eV.", "At 633 nm, depending on the polarisation, it reflects 53% across c and 51% along c, a contrast of 2 points.", "The absorption of a small sphere of it in water has no strong, clear peak between 0.5 and 5 eV, but rises to 62 μm² per μm³ by 5 eV. The sphere's plasmon needs ε₁ near −3.5 and a small ε₂.", "From 2.80 eV to 3.49 eV, ε₁ is negative for one polarisation and positive for another. But to count as hyperbolic it has to be larger in size than ε₂ in both, and no such range is 0.05 eV wide. Within that stretch it comes nearest at 2.96 eV, where ε is 2.0 + 17i across c and −3.1 + 22i along c."]}, "run_times": {"this_property": ["r²SCAN single point with independent-particle optics (4 atoms, 4,500 k-points, 2,250-point k-mesh for the optics, 64 bands, k·p interpolation between the k-points, spin-polarised): 2.5 min on 4 vCPUs (AMD EPYC)."]}}